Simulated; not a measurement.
{"formula": "ZnGaVO4", "space_group": "C2/m", "property": "a calculation that gave no result", "of": {"calculation": "magnetocrystalline anisotropy", "settings": {"functional": "r2SCAN", "self-consistent": false}}, "method": {"name": "magnetocrystalline anisotropy, for the crystal as relaxed in r²SCAN+U (U = 1 eV on V)", "program": "dft"}, "notes": ["The remaining notes are on the crystal's structure and ground state.", "In our tests on oxides, the gap in r²SCAN with a U missed measured ones by 0.5 eV on average, and was about as often too wide as too narrow.", "r²SCAN+U can choose the wrong magnetic order, or give one to a crystal that really has none.", "With a U, an order of the d orbitals can distort a crystal far more than it really does."], "structure": {"cell": {"a": 10.323, "b": 5.893, "c": 5.875, "beta": 124.44}, "sites": [["Zn", "4i", 0.3759, 0, 0.6259], ["Ga", "2a", 0, 0, 0], ["Ga", "2c", 0, 0, 0.5], ["V", "4e", 0.25, 0.25, 0], ["O", "4i", 0.2347, 0, 0.7538], ["O", "4i", 0.2376, 0, 0.2171], ["O", "8j", 0.0087, 0.2259, 0.7594]], "relaxed_in": "r²SCAN+U (U = 1 eV on V)", "starting_structure": "a calculated one from the Alexandria database"}, "ground_state": {"method": "r²SCAN+U", "program": "dft", "energy_above_hull_meV_per_atom": 16, "magnetic_order": "antiferromagnetic"}, "notes_on_the_results": {"notes": ["The anisotropy is not settled, since the spins' response to spin–orbit coupling comes out unstable. An unstable response may be the method's fault, or the calculated collinear order may be no minimum.", "The remaining notes are on the crystal's structure and ground state.", "The crystal's structure is within 0.1 Å of space group Imma.", "The crystal's relaxation began in space group Imma with 14 atoms in the primitive cell, and didn't keep that symmetry."]}, "run_times": {"this_calculation": ["r²SCAN single point with force-theorem magnetic anisotropy, stopped by an error, 3 runs (28 atoms, 36 k-points, spin-polarised): 49 to 86 s each on 16 vCPUs (AMD EPYC), summing to 3.5 min."]}}